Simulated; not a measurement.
{"film": "Mo", "face": "Mo(110)", "precursor": "MoH2Cp2", "co_reactants": ["O2", "CH3OH"], "abbreviations": {"CpH": "cyclopentadiene, C5H6", "Cp": "cyclopentadienyl, C5H5"}, "about": "A calculated cycle of thermal atomic layer deposition (ALD), in growth on one face of the film itself, so it says nothing of nucleation on another material. Its values are calculated, and use a measurement only where they say so. The precursor and the process may never have been tried, and volatility wasn't calculated. * marks an adsorbed species, (g) a gas and (s) a solid. Formulas show which atoms are joined, and no multiple bonds.", "caveat": "In rev-vdW-DF2's tests of this slab with Cl, CO and an adatom, a finer k-mesh than the energies' moved an energy of adsorption by up to 0.03 eV (1.5%), a wider cell (where the site was the same) by 0.02 eV (0.8%), and more held layers by 0.02 eV (0.9%), where the percentages are of those energies' mean size. ", "series": ["Thermal ALD on Mo(110) with O2 and then CH3OH, in which the metal's precursor changes", "Thermal ALD on Mo(110) from MoH2Cp2, in which the co-reactant changes", "Thermal ALD from MoH2Cp2 and O2 and then CH3OH, in which the film or its face changes"], "conditions": "MoH2Cp2 at 10 Pa for 2 s, then O2 at 100 Pa for 10 s, then CH3OH at 100 Pa for 10 s, each followed by 5 s in vacuum.", "method": {"slab": "The slab was cut from the crystal at rev-vdW-DF2's lattice (a = 3.149 Å), and is 6.7 Å thick, with its lowest 50% of atoms held.", "dft": "Plane-wave PAW DFT in our DFT code. Each adsorbed fragment and each step was calculated alone on a slab about 11 to 14 Å wide. Learned potentials proposed poses and paths, and rev-vdW-DF2 gave the structures and the adsorbates' harmonic vibrations. r²SCAN+rVV10, optB88-vdW and RPBE are single points on those. optB88-vdW is close kin to rev-vdW-DF2, so their agreement shows little. RPBE has no dispersion, and can leave a molecule unbound on those structures, which acts as a false barrier to its landing, so its kinetics means little for bulky precursors.", "network": "The steps were listed by rule: the loss of each ligand, the scissions of small fragments, chosen transfers of H and of ligands, and the ways to volatile products. A step outside that list may be faster. A metal complex or silane that any of our cycles doses is taken only in the pose in which it lands, even where a step makes it on the face. Some have a form that is lower by 0.2 to about 2 eV, so such a step can be far too slow. A larger ligand breaks down only by the one or two routes that a rough search with the learned potential PET-MAD found easiest, and takes H in one order. That choice matters: for one Ru precursor, adding other cycles' carbon fragments cut the growth 7 to 600 times, and the precursor's own deposition thousands of times.", "rates": "Harmonic transition-state theory, on the adsorbates' own modes less a saddle's lowest, with those under 50 cm⁻¹ raised to that, and ideal gases with their full entropy. There's no tunnelling, and equivalent paths count once. Diffusion and a molecule's landing in its adsorbed state are assumed to have no barrier. An atom joins or leaves a solid, with no barrier, as a bare adatom. On a flat face a lone one usually lies well above the solid, so the last ligand may leave more easily at a real step or island. A metal atom can also do so with one of the face's O, as at a kink, and in a further run with one halogen. Either can give etching, which may or may not be real. Where DFT's layers of a compound film's own elements, or of Al or Zn, gather into islands, atoms also pass straight between those and the solids, which can speed etching as well as growth, though a step's values are a lone adatom's. Other atoms first have to leave theirs.", "simulation": "Our own mean-field rate equations, with 15 sites a nm² and nothing fitted to measurements, ran from the clean face for up to 100 cycles. Residues can go on building up for thousands, so even a growth that isn't marked as still changing may later fall, or stop. By-products never return, one with a metal, Si or B but no C or H leaves no faster than its vapour pressure in that functional allows (where it isn't also a reactant, and the calculated solids and 100 Pa of O2 can make it up; RPBE's is often many powers of ten above the others', and can give false etching), and the face keeps its structure. In a cycle, residues stay on top and block the face, and a solid that their chemical potentials favour is only noted. The precursor was also run by itself, on the steps that all its cycles on this face share, and once more with its metal's carbides, nitrides, oxides and phosphides free to grow and one atomic layer of the film within reach. Any carbon of its own can also become graphite, with no barrier, in a third such run, and in no other. In those three its own O, and its N except on a nitride, are crowded as its other fragments are. No other solid has a surface of its own, so the model can miss the growth of an oxide that ends a real window. The cycles ended sooner only where they repeated exactly, or were very slow to integrate. Any others are marked as still changing if their deposit varied by over 5% plus 0.005 atoms a nm² in the last 30, unless they swing. A swing's mean can depend on the time steps. Bare foreign adatoms that are under 1e-20 a site name no solid, unless the face also holds islands of them, or bare carbon chains.", "crowding": "A fragment's binding weakens as in DFT's layers of it, or of one with the same two or more atoms other than H, and steeply beyond the densest, which a small cell can make too sharp for a large ligand. Any other, and NH3, is raised by the layer's spreading pressure times its van der Waals footprint, and if it's volatile by at most its binding. Any attraction in DFT's layers is left out, unless single atoms gather into islands. A gas with a calculated vapour pressure counts as volatile above 1e-4 Pa, a sharp switch that can itself start or stop the growth. Only this cycle's own layers lend their curves, so another cycle on this face may crowd the same fragment differently. A molecule that may lie on top of the layer takes almost no room, so one that evaporates slowly can pile up past a layer. A metal complex's saddle is raised as its reactants are, and any other by the mean of its two sides. There are no hydrogen bonds between unlike species, so NH3 and H2O are hindered too much. In 5678 of our rev-vdW-DF2 calculations of a fragment or a saddle in a layer of another, made after this rule was chosen, the mean rise was 0.52 eV, and 0.80 eV by this rule, whose mean error was 0.50 eV (77% of the rises' mean size). 40% of those layers were of O, CO, Cl or F, and 75% on pure metals. A full layer can jam, since a step's products need their whole size in it, which can give a false lack of growth. Growth can be very sensitive to those sizes: making one residue 7% smaller cut one cycle's a hundredfold, and giving fragments that differ only in H their own sizes, in place of one, moved some onsets by over 200 K, in several functionals alike. The model also assumes that H crowds only H, that bare metal atoms crowd only each other, that a co-reactant's own O, N, halogen, Si, B, Al or Zn species crowd only each other (but for O beside a halide or oxide precursor), and that all the rest crowd each other. In DFT's layers those groups do crowd each other. The assumption stands in for a real layer's defects and for reactions on top of it, so the groups' amounts can add up to more than a real face holds. One further run has a single group. Where a layer was calculated in two cells, and its lone fragment binds more strongly in the wider one than in the narrower, that gain is left out, as is any smaller repulsion."}, "checks_against_measurements": ["This model missed our pass mark against published processes (70% of each outcome right, and temperatures within 50 K, better than guessing their median and 75% in order). So did an earlier version, whose cases guided its changes. It ran at its own doses, on flat faces, and is fitted to no case, but wasn't built blind to any. Growth counted, self-limited or not, at any temperature that the paper tried, unless one foreign solid stayed favoured. The figures are rev-vdW-DF2's. Its new cases are too few for a pass. Of 6 processes that grew the metal, it grew it in 3, but all of those are just old cases with one more dose. In 6 that grew an oxide or a nitride, it grew no metal, but nothing else either. For 7 precursors, its temperatures of decomposition were a mean 219 K from the published ones (42% of the absolute temperature; +162 K with its sign), or 120 K (23%; +40 K) if their carbon can become graphite, against 85 K for guessing their median. Many of the published ones are only upper bounds, and one is disputed. On the old cases, which are no test of the changes, it grew the metal in 19 of the 24 that did (RPBE in 4, and rev-vdW-DF2 in 2 if every adsorbate crowds every other), and wrongly in 3 of the 11 that didn't. It was off by 78 K (16%; +58 K) in 18 lowest reported temperatures of growth, against 47 K for guessing, and by 267 K (50%; +255 K) in 8 of decomposition, or 126 K (24%; +37 K) with graphite, against 86 K. Temperatures outside 50 to 650 °C count as those ends, and without graphite 9 of the 15 precursors didn't decompose below 650 °C. Most of the processes that grew the metal burn the ligands of Ru, Rh or Ir, and none confirms the model's growth from a chloride, or of a silicide or an aluminide.", "Against the tabulated enthalpies of 26 whole reactions of 12 precursors (halides, carbonyls and RuO₄), for each molecule of precursor, the mean absolute error was 1.57 eV (47% of the mean size) in rev-vdW-DF2, 1.59 (47%) in r²SCAN+rVV10, 1.94 (57%) in optB88-vdW and 1.76 (52%) in RPBE. Every one was too far uphill in every method, so the methods' spread doesn't show this error. VASP repeated three of them in all but RPBE, and was a further 0.05 to 0.36 eV uphill (2% to 13% of the error). In rev-vdW-DF2, 93 differences between them of over 0.3 eV (5.1 on average) were 15% off, and 95% had the right sign. So rev-vdW-DF2 missed our pass mark (0.5 eV and 15%). For 3 that burn two precursors' ligands, the mean absolute error was 5.53 eV (8.9% of the mean size) in rev-vdW-DF2, 4.46 (7.1%) in r²SCAN+rVV10, 5.67 (9.1%) in optB88-vdW and 4.88 (7.8%) in RPBE. So rev-vdW-DF2 missed our pass mark (the same).", "Against 15 barriers of small molecules on Ru, Rh, Ir and NiAl, derived from measurements (three are those of functionals that match molecular beams, one of them RPBE), the mean absolute error was 0.41 eV (46% of the mean size) in rev-vdW-DF2, 0.50 (55%) in r²SCAN+rVV10, 0.35 (39%) in optB88-vdW and 0.16 (18%) in RPBE. On average rev-vdW-DF2 put the 7 from the gas 0.56 eV (77%) too low, the 5 splittings on the surface 0.29 eV (31%) too low and the 3 recombinations 0.28 eV (22%) too high. In rev-vdW-DF2, 29 differences between them of over 0.2 eV (0.87 on average) were 58% off, and 86% had the right sign. So rev-vdW-DF2 missed our pass mark (0.2 eV and 25%, with differences under 50% off and 85% right in sign). RPBE met it. Trends between faces are barely tested. No measured case had a halogen, a precursor or a large ligand, or was on Mo or a silicide.", "Against 9 binding energies of H, O and small molecules on Ru, Rh and Ir, derived from measurements, the mean absolute error was 0.33 eV (29% of the mean size) in rev-vdW-DF2, 0.49 (43%) in r²SCAN+rVV10, 0.33 (29%) in optB88-vdW and 0.29 (25%) in RPBE. In rev-vdW-DF2, all of them were too strong. RPBE's error is mostly that of NH₃ and two alkanes, which it binds too weakly or not at all. In rev-vdW-DF2, 7 differences between them of over 0.2 eV (0.61 on average) were 25% off, and 100% had the right sign. So rev-vdW-DF2 missed our pass mark (0.2 eV and 25%, with differences under 50% off and 85% right in sign). Trends between faces are barely tested. No measured case had a halogen, a precursor or a large ligand, or was on Mo or a compound."], "this_network": {"fragments": 85, "steps": {"with a saddle": 147, "with no saddle on their lowest proposed path": 1, "with an estimated top": 7}, "layers": 12}, "how_steps_are_given": "Each functional's list is the reaction energy and the barrier (electronic, in eV), and log10 of the rate constant per second at 200, 300 and 400 °C. All are for the bare face, and count from reactants that lie apart, so crowding changes them. A rate is the constant times each reactant's coverage, and a landing's is for one site at its dose's pressure. The bonds and the prefactor are rev-vdW-DF2's, and the prefactor goes with the electronic barrier at 300 °C. The lists of fastest steps rank only scissions, chosen transfers and desorption, and not additions or most other reverse steps, which may be faster.", "cycle": {"simulation": "rev-vdW-DF2's at 275 °C", "outcome": "self-limited growth", "its last cycle's balance for each Mo atom, to two figures, without traces but with side reactions, which an endless supply of gas can make huge": "MoH2Cp2(g) + 7600 CH3OH(g) + 75 O2(g) → Mo(s) + 0.14 CH2CHCCH(g) + 140 CO2(g) + 7500 CO(g) + 15000 H2(g)", "route": "One closed route along that cycle's net flows, for one unit of Mo. Others run beside it, so its net reaction needn't be the balance. On balance this route takes up no CH3OH.", "net": {"reaction": "MoH2Cp2(g) + 5 O2(g) → Mo(s) + 10 CO(g) + 6 H2(g)", "electronic energy, and free energy at 200, 300 and 400 °C with each gas at 1 bar, in eV": {"rev-vdW-DF2": [-8.53, -16.91, -18.38, -19.85], "r²SCAN+rVV10": [-7.31, -15.69, -17.16, -18.63], "optB88-vdW": [-9.31, -17.7, -19.17, -20.64], "RPBE": [-9.54, -17.93, -19.4, -20.87]}, "agreement": "The functionals agree on the sign at 300 °C, where they differ by up to 2.24 eV, or 12% of its mean size.", "by_other_methods": {"about": "Enthalpy at 298 K, partly from measurement. The gases and the solid's free atoms are in each method, in Gaussians, with rev-vdW-DF2's vibrations. The atoms condense by their elements' measured enthalpies of sublimation (CRC Handbook, 2000), and a compound forms from its elements in rev-vdW-DF2. It has no spin–orbit coupling, whose lowering of a heavy atom would put deposition further downhill. No rate or simulation uses it. Against the tabulated enthalpies of 12 reductions of gaseous halides and oxides by H₂, the mean absolute error was 0.46 eV (20% of the mean size) in ωB97M-V, 0.55 (23%) in ωB97M(2) and 0.35 (15%) in CCSD(T). So ωB97M-V missed our pass mark (0.5 eV and 15%). On the 26 reactions by which the slabs' methods were checked, the mean absolute error was 0.72 eV (21% of the mean size) in ωB97M-V, 0.85 (25%) in ωB97M(2) and 0.32 (9.4%) in CCSD(T). On the 3 that burn ligands, the mean absolute error was 1.68 eV (2.7% of the mean size) in ωB97M-V, 1.68 (2.7%) in ωB97M(2) and 0.32 (2.1%) in CCSD(T) (on the 1 that gave a value). No scored case had Rh or Ir.", "enthalpy_at_25_°C_eV": {"CCSD(T)": -14.5, "ωB97M-V": -13.93, "ωB97M(2)": -13.54}}}, "doses": [{"dose": "MoH2Cp2", "sum": "MoH2Cp2(g) → Mo(s) + 6 H2(g) + 4 C2* + 2 C*", "steps": [{"step": "MoH2Cp2(g) → MoH2Cp2*", "rev-vdW-DF2": [-4.62, 0.0, 3.7, 3.7, 3.7], "r²SCAN+rVV10": [-5.03, 0.0, 3.7, 3.7, 3.7], "optB88-vdW": [-4.42, 0.0, 3.7, 3.7, 3.7], "RPBE": [-2.34, 0.0, 3.7, 3.7, 3.7]}, {"step": "MoH2Cp2* → MoHCp2* + H*, with no saddle by assumption", "note": "Many starts of MoH2Cp2* fell apart as they relaxed on the learned potential PET-MAD, so the simulation lets it split and rejoin with no saddle, beside any path that has one. DFT didn't test that.", "reaction_energy_eV": {"rev-vdW-DF2": -0.2, "r²SCAN+rVV10": -0.22, "optB88-vdW": -0.19, "RPBE": -0.21}}, {"step": "MoHCp2* → MoCp2* + H*", "rev-vdW-DF2": [-0.12, 0.1, 12.2, 12.3, 12.4], "r²SCAN+rVV10": [-0.17, 0.11, 12.1, 12.2, 12.3], "optB88-vdW": [-0.11, 0.11, 12.1, 12.2, 12.4], "RPBE": [-0.11, 0.12, 11.9, 12.1, 12.2], "bonds_at_the_saddle": "Mo–H 2.58 Å", "log10_prefactor": 13.2}, {"step": "MoCp2* → Mo(Cp)* + (Cp)*", "rev-vdW-DF2": [-0.1, 0.43, 8.1, 9.0, 9.7], "r²SCAN+rVV10": [-0.09, 0.48, 7.5, 8.6, 9.3], "optB88-vdW": [-0.06, 0.29, 9.6, 10.3, 10.8], "RPBE": [0.15, 0.16, 11.0, 11.4, 11.8], "bonds_at_the_saddle": "Mo–C 3.42 Å", "log10_prefactor": 12.8}, {"step": "Mo(Cp)* → Mo* + (Cp)*", "rev-vdW-DF2": [-0.03, 0.15, 11.0, 11.3, 11.5], "r²SCAN+rVV10": [-0.05, 0.18, 10.7, 11.1, 11.3], "optB88-vdW": [-0.07, 0.11, 11.4, 11.7, 11.9], "RPBE": [-0.12, 0.11, 11.4, 11.6, 11.8], "bonds_at_the_saddle": "Mo–C 3.27 Å", "log10_prefactor": 12.6}, {"step": "(Cp)* → CHCHCHCHCH*", "times": "2", "rev-vdW-DF2": [-0.53, 0.63, 6.7, 7.8, 8.6], "r²SCAN+rVV10": [-0.61, 0.65, 6.6, 7.7, 8.5], "optB88-vdW": [-0.52, 0.66, 6.4, 7.6, 8.4], "RPBE": [-0.46, 0.69, 6.2, 7.4, 8.2], "bonds_at_the_saddle": "C–C 2.00 Å", "log10_prefactor": 13.4}, {"step": "CHCHCHCHCH* → CHCHCCHCH* + H*", "times": "2", "rev-vdW-DF2": [-0.44, 0.43, 10.5, 11.0, 11.4], "r²SCAN+rVV10": [-0.53, 0.4, 10.7, 11.2, 11.6], "optB88-vdW": [-0.42, 0.48, 9.9, 10.5, 11.0], "RPBE": [-0.38, 0.49, 9.8, 10.5, 10.9], "bonds_at_the_saddle": "C–H 1.54 Å", "log10_prefactor": 14.8}, {"step": "CHCHCCHCH* → CHCHC* + C2H2*", "times": "2", "rev-vdW-DF2": [-0.74, 0.59, 7.0, 8.1, 8.9], "r²SCAN+rVV10": [-0.89, 0.61, 6.8, 7.9, 8.7], "optB88-vdW": [-0.68, 0.65, 6.4, 7.6, 8.4], "RPBE": [-0.75, 0.61, 6.9, 8.0, 8.8], "bonds_at_the_saddle": "C–C 1.98 Å", "log10_prefactor": 13.3}, {"step": "CHCHC* → CHC* + CH*", "times": "2", "rev-vdW-DF2": [-0.91, 0.38, 9.2, 9.9, 10.3], "r²SCAN+rVV10": [-1.03, 0.37, 9.4, 10.0, 10.4], "optB88-vdW": [-0.91, 0.4, 9.0, 9.7, 10.2], "RPBE": [-0.94, 0.39, 9.2, 9.8, 10.3], "bonds_at_the_saddle": "C–C 1.86 Å", "log10_prefactor": 13.2}, {"step": "C2H2* → CHC* + H*", "times": "2", "rev-vdW-DF2": [-0.03, 1.07, 3.5, 5.3, 6.5], "r²SCAN+rVV10": [-0.08, 1.12, 3.0, 4.8, 6.1], "optB88-vdW": [-0.01, 1.1, 3.2, 5.0, 6.3], "RPBE": [0.01, 1.12, 3.0, 4.9, 6.2], "bonds_at_the_saddle": "C–H 1.69 Å", "log10_prefactor": 14.7}, {"step": "CHC* → C2* + H*", "times": "4", "rev-vdW-DF2": [-0.15, 1.0, 3.8, 5.5, 6.6], "r²SCAN+rVV10": [-0.21, 1.02, 3.6, 5.3, 6.5], "optB88-vdW": [-0.14, 1.05, 3.3, 5.1, 6.3], "RPBE": [-0.1, 1.05, 3.3, 5.0, 6.3], "bonds_at_the_saddle": "C–H 1.39 Å", "log10_prefactor": 14.3}, {"step": "CH* → C* + H*", "times": "2", "rev-vdW-DF2": [-0.01, 1.11, 2.3, 4.2, 5.5], "r²SCAN+rVV10": [-0.03, 1.18, 1.5, 3.5, 4.9], "optB88-vdW": [0.04, 1.17, 1.6, 3.6, 5.0], "RPBE": [0.16, 1.24, 0.9, 3.0, 4.5], "bonds_at_the_saddle": "C–H 1.53 Å", "log10_prefactor": 13.9}, {"step": "2 H* → H2*, with no saddle by assumption", "times": "6", "note": "Many starts of H2* fell apart as they relaxed on the learned potential PET-MAD, so the simulation lets it split and rejoin with no saddle, beside any path that has one. DFT didn't test that.", "reaction_energy_eV": {"rev-vdW-DF2": 1.01, "r²SCAN+rVV10": 1.13, "optB88-vdW": 0.99, "RPBE": 0.95}}, {"step": "H2* → H2(g)", "times": "6", "rev-vdW-DF2": [0.4, 0.4, 10.5, 11.1, 11.6], "r²SCAN+rVV10": [0.49, 0.49, 9.5, 10.3, 10.9], "optB88-vdW": [0.35, 0.35, 11.0, 11.6, 11.9], "RPBE": [0.21, 0.21, 12.6, 12.8, 13.0], "log10_prefactor": 14.7}, {"step": "Mo* → Mo(s)", "reaction_energy_eV": {"rev-vdW-DF2": -1.12, "r²SCAN+rVV10": -1.18, "optB88-vdW": -1.03, "RPBE": -0.99}}]}, {"dose": "O2", "sum": "5 O2(g) + 4 C2* + 2 C* → 10 CO(g)", "steps": [{"step": "O2(g) → O2*", "times": "5", "rev-vdW-DF2": [-1.65, 0.0, 5.2, 5.1, 5.1], "r²SCAN+rVV10": [-1.42, 0.0, 5.2, 5.1, 5.1], "optB88-vdW": [-1.7, 0.0, 5.2, 5.1, 5.1], "RPBE": [-1.24, 0.0, 5.2, 5.1, 5.1]}, {"step": "O2* → 2 O*, with no saddle by assumption", "times": "5", "note": "Many starts of O2* fell apart as they relaxed on the learned potential PET-MAD, so the simulation lets it split and rejoin with no saddle, beside any path that has one. DFT didn't test that.", "reaction_energy_eV": {"rev-vdW-DF2": -6.85, "r²SCAN+rVV10": -7.38, "optB88-vdW": -6.89, "RPBE": -6.29}}, {"step": "C2* + O* → CCO*", "times": "4", "rev-vdW-DF2": [2.17, 2.7, -15.2, -10.2, -6.7], "r²SCAN+rVV10": [2.36, 2.87, -17.0, -11.7, -8.0], "optB88-vdW": [2.22, 2.74, -15.7, -10.6, -7.0], "RPBE": [1.98, 2.7, -15.2, -10.2, -6.7], "bonds_at_the_saddle": "C–O 1.58 Å", "log10_prefactor": 13.5}, {"step": "CCO* → CO* + C*", "times": "4", "rev-vdW-DF2": [-0.3, 0.84, 4.9, 6.4, 7.5], "r²SCAN+rVV10": [-0.37, 0.89, 4.4, 6.1, 7.2], "optB88-vdW": [-0.3, 0.79, 5.4, 6.9, 7.9], "RPBE": [-0.23, 0.64, 7.0, 8.2, 9.1], "bonds_at_the_saddle": "C–C 1.78 Å", "log10_prefactor": 13.9}, {"step": "C* + O* → CO*", "times": "6", "rev-vdW-DF2": [1.73, 2.56, -13.8, -9.0, -5.7], "r²SCAN+rVV10": [1.88, 2.79, -16.1, -11.0, -7.4], "optB88-vdW": [1.71, 2.54, -13.5, -8.8, -5.5], "RPBE": [1.4, 2.42, -12.3, -7.8, -4.7], "bonds_at_the_saddle": "C–O 1.88 Å", "log10_prefactor": 13.5}, {"step": "CO* → CO(g)", "times": "10", "rev-vdW-DF2": [1.97, 1.97, -4.7, -1.1, 1.4], "r²SCAN+rVV10": [2.17, 2.17, -6.7, -2.8, -0.1], "optB88-vdW": [1.91, 1.91, -4.0, -0.5, 1.8], "RPBE": [1.45, 1.45, 0.9, 3.5, 5.3], "log10_prefactor": 16.2}]}]}, "competing_reactions": {"fastest_steps_of_each_reactant_and_ligand": {"MoH2Cp2*": [{"step": "MoH2Cp2* → MoHCp2* + H*, with no saddle by assumption", "values": "as above"}, {"step": "MoH2Cp2* → MoHCp2* + H*", "rev-vdW-DF2": [-0.2, 0.12, 12.1, 12.3, 12.5], "r²SCAN+rVV10": [-0.22, 0.15, 11.9, 12.1, 12.3], "optB88-vdW": [-0.19, 0.13, 12.0, 12.2, 12.4], "RPBE": [-0.21, 0.16, 11.8, 12.0, 12.2], "bonds_at_the_saddle": "Mo–H 2.42 Å", "log10_prefactor": 13.4}, {"step": "MoH2Cp2* → MoH2(Cp)* + (Cp)*", "rev-vdW-DF2": [-0.31, 0.31, 9.9, 10.6, 11.0], "r²SCAN+rVV10": [-0.38, 0.3, 10.0, 10.6, 11.0], "optB88-vdW": [-0.39, 0.27, 10.4, 10.9, 11.3], "RPBE": [-0.68, 0.18, 11.3, 11.7, 12.0], "bonds_at_the_saddle": "Mo–C 3.00 Å", "log10_prefactor": 13.3}, {"step": "MoH2Cp2* → MoH2Cp2(g)", "rev-vdW-DF2": [4.62, 4.62, -32.6, -23.8, -17.7], "r²SCAN+rVV10": [5.03, 5.03, -36.9, -27.4, -20.7], "optB88-vdW": [4.42, 4.42, -30.4, -22.0, -16.2], "RPBE": [2.34, 2.34, -8.3, -3.8, -0.7], "log10_prefactor": 16.8}], "O2*": [{"step": "O2* → 2 O*", "rev-vdW-DF2": [-6.85, 0.08, 11.6, 11.7, 11.8], "r²SCAN+rVV10": [-7.38, 0.05, 11.9, 12.0, 12.1], "optB88-vdW": [-6.89, 0.08, 11.6, 11.8, 11.9], "RPBE": [-6.29, 0.14, 11.0, 11.2, 11.4], "bonds_at_the_saddle": "O–O 1.30 Å", "log10_prefactor": 12.4}, {"step": "O2* → O2(g)", "rev-vdW-DF2": [1.65, 1.65, -1.2, 1.7, 3.7], "r²SCAN+rVV10": [1.42, 1.42, 1.2, 3.7, 5.4], "optB88-vdW": [1.7, 1.7, -1.8, 1.2, 3.3], "RPBE": [1.24, 1.24, 3.1, 5.3, 6.8], "log10_prefactor": 16.2}], "CH3OH*": [{"step": "CH3OH* → CH3O* + H*", "rev-vdW-DF2": [-1.57, 0.25, 11.6, 11.7, 11.9], "r²SCAN+rVV10": [-1.69, 0.25, 11.5, 11.7, 11.8], "optB88-vdW": [-1.58, 0.28, 11.2, 11.4, 11.6], "RPBE": [-1.29, 0.41, 9.8, 10.3, 10.6], "bonds_at_the_saddle": "O–H 1.18 Å", "log10_prefactor": 13.9}, {"step": "CH3OH* → CH3OH(g)", "rev-vdW-DF2": [0.84, 0.84, 7.7, 9.1, 10.0], "r²SCAN+rVV10": [0.96, 0.96, 6.4, 8.0, 9.1], "optB88-vdW": [0.87, 0.87, 7.4, 8.8, 9.8], "RPBE": [0.27, 0.27, 13.0, 13.1, 13.1], "log10_prefactor": 16.5}, {"step": "CH3OH* → CH2OH* + H*", "rev-vdW-DF2": [-0.56, 0.69, 6.2, 7.2, 7.9], "r²SCAN+rVV10": [-0.66, 0.72, 6.0, 7.0, 7.7], "optB88-vdW": [-0.47, 0.78, 5.3, 6.4, 7.3], "RPBE": [-0.26, 0.91, 3.9, 5.3, 6.3], "bonds_at_the_saddle": "C–H 1.48 Å", "log10_prefactor": 13.3}], "(Cp)*": [{"step": "(Cp)* → CHCHCHCHCH*", "values": "as above"}, {"step": "(Cp)* → cyclo[CCHCHCHCH]* + H*", "rev-vdW-DF2": [-0.31, 0.75, 6.2, 7.3, 8.2], "r²SCAN+rVV10": [-0.41, 0.75, 6.2, 7.4, 8.2], "optB88-vdW": [-0.29, 0.8, 5.7, 6.9, 7.8], "RPBE": [-0.27, 0.78, 5.9, 7.1, 8.0], "bonds_at_the_saddle": "C–H 1.51 Å", "log10_prefactor": 14.0}, {"step": "(Cp)* + O* → cyclo[CCHCHCHCH]* + OH*", "rev-vdW-DF2": [0.81, 1.51, -2.2, 0.4, 2.3], "r²SCAN+rVV10": [0.76, 1.51, -2.2, 0.4, 2.3], "optB88-vdW": [0.82, 1.55, -2.6, 0.1, 2.0], "RPBE": [0.83, 1.5, -2.1, 0.5, 2.4], "bonds_at_the_saddle": "C–H 1.58 Å, H–O 1.16 Å", "log10_prefactor": 13.7}]}, "the_precursor_alone": {"about": "One dose and purge of the precursor on the clean face at 400 °C, in rev-vdW-DF2's simulation.", "gases_given_off_less_taken_up_per_nm2": {"H2(g)": 8.6, "MoH2Cp2(g)": -1.5, "C2H2(g)": 0.011, "CpH(g)": 0.0056}, "left_on_each_nm2": {"C2*": 6.4, "C*": 0.84, "CCHCHCC*": 0.23}, "one_of_its_routes": "MoH2Cp2(g) → Mo(s) + 6 H2(g) + 5 C2*", "steps": [{"step": "MoH2Cp2(g) → MoH2Cp2*", "values": "as above"}, {"step": "MoH2Cp2* → MoHCp2* + H*, with no saddle by assumption", "values": "as above"}, {"step": "MoHCp2* → MoCp2* + H*", "values": "as above"}, {"step": "MoCp2* → Mo(Cp)* + (Cp)*", "values": "as above"}, {"step": "Mo(Cp)* → Mo* + (Cp)*", "values": "as above"}, {"step": "(Cp)* → CHCHCHCHCH*", "times": "2", "values": "as above"}, {"step": "CHCHCHCHCH* → CHCHCCHCH* + H*", "times": "2", "values": "as above"}, {"step": "CHCHCCHCH* → CHCHCCH* + CH*", "times": "2", "rev-vdW-DF2": [-0.7, 0.56, 7.8, 8.7, 9.4], "r²SCAN+rVV10": [-0.83, 0.51, 8.3, 9.2, 9.8], "optB88-vdW": [-0.64, 0.67, 6.5, 7.7, 8.6], "RPBE": [-0.72, 0.61, 7.2, 8.2, 9.0], "bonds_at_the_saddle": "C–C 1.90 Å", "log10_prefactor": 13.6}, {"step": "CHCHCCH* → C2H2* + CHC*", "times": "2", "rev-vdW-DF2": [-0.95, 0.41, 8.9, 9.6, 10.1], "r²SCAN+rVV10": [-1.09, 0.4, 9.0, 9.7, 10.2], "optB88-vdW": [-0.95, 0.46, 8.4, 9.2, 9.8], "RPBE": [-0.97, 0.46, 8.4, 9.2, 9.8], "bonds_at_the_saddle": "C–C 1.85 Å", "log10_prefactor": 13.2}, {"step": "C2H2* → CHC* + H*", "times": "2", "values": "as above"}, {"step": "CHC* → C2* + H*", "times": "4", "values": "as above"}, {"step": "CH* → C* + H*", "times": "2", "values": "as above"}, {"step": "2 C* → C2*", "rev-vdW-DF2": [-0.13, 1.65, -4.3, -1.3, 0.9], "r²SCAN+rVV10": [-0.1, 1.72, -5.0, -1.9, 0.4], "optB88-vdW": [-0.21, 1.57, -3.5, -0.6, 1.4], "RPBE": [-0.35, 1.39, -1.5, 1.1, 2.8], "bonds_at_the_saddle": "C–C 2.06 Å", "log10_prefactor": 13.2}, {"step": "2 H* → H2*, with no saddle by assumption", "times": "6", "values": "as above"}, {"step": "H2* → H2(g)", "times": "6", "values": "as above"}, {"step": "Mo* → Mo(s)", "values": "as above"}]}, "by_thermodynamics": {"about": "Each reactant's most favourable overall reaction by itself or with the film, whatever its rate, among the calculated solids and this network's gases, by rev-vdW-DF2's free energy at 300 °C.", "MoH2Cp2": {"reaction": "19 Mo(s) + MoH2Cp2(g) → 10 Mo2C(s) + 6 H2(g)", "electronic energy, and free energy at 200, 300 and 400 °C with each gas at 1 bar, in eV": {"rev-vdW-DF2": [-7.08, -11.15, -11.71, -12.3], "r²SCAN+rVV10": [-6.01, -10.07, -10.64, -11.23], "optB88-vdW": [-6.64, -10.7, -11.27, -11.86], "RPBE": [-4.25, -8.32, -8.88, -9.47]}, "agreement": "The functionals agree on the sign at 300 °C, where they differ by up to 2.83 eV, or 27% of its mean size."}, "O2": {"reaction": "Mo(s) + O2(g) → MoO2(s)", "electronic energy, and free energy at 200, 300 and 400 °C with each gas at 1 bar, in eV": {"rev-vdW-DF2": [-6.27, -5.32, -5.13, -4.94], "r²SCAN+rVV10": [-6.48, -5.53, -5.34, -5.15], "optB88-vdW": [-6.56, -5.61, -5.42, -5.23], "RPBE": [-5.19, -4.23, -4.04, -3.86]}, "agreement": "The functionals agree on the sign at 300 °C, where they differ by up to 1.38 eV, or 28% of its mean size."}, "CH3OH": {"reaction": "5/2 Mo(s) + CH3OH(g) → Mo2C(s) + 1/2 MoO2(s) + 2 H2(g)", "electronic energy, and free energy at 200, 300 and 400 °C with each gas at 1 bar, in eV": {"rev-vdW-DF2": [-1.41, -2.13, -2.19, -2.26], "r²SCAN+rVV10": [-1.32, -2.03, -2.09, -2.16], "optB88-vdW": [-1.53, -2.25, -2.31, -2.38], "RPBE": [-0.63, -1.35, -1.41, -1.48]}, "agreement": "The functionals agree on the sign at 300 °C, where they differ by up to 0.90 eV, or 45% of its mean size."}}, "decomposition_in_the_gas": {"method": "Single points in Gaussian bases in our DFT code, on PBE0-D3(BJ) structures, for the single steps that a search with the learned potential OrbMol-v2 found likeliest. Saddles have transition-state theory's rates, and bonds that break without one a ceiling, from rejoining at every collision. The rates are for 10 Pa of the vapour in 100 Pa of N2, and are forward ones alone, so less is lost where the products rejoin. Surfaces, chains and routes of several steps aren't counted, and can be far faster. Against 5 measured rates of silanes' and aluminium alkyls' eliminations at high pressure, the rates were off by a mean factor of 18.1 in ωB97M-V, 19.8 in PBE0-D3(BJ) and 86.0 in r²SCAN-D4. As free-energy barriers, in ωB97M-V, 8 differences between them of over 0.2 eV (0.68 on average) were 29% off, and 100% had the right sign. So ωB97M-V missed our pass mark (tenfold, with differences under 50% off and 85% right in sign). No transition metal's rate was checked, nor the slowing at low pressure. These rates aren't in the simulation.", "MoH2Cp2": {"fastest_at_400_°C": "MoH2Cp2 → MoCp2 + H2", "doubts": ["Some of these results are doubtful; see the notes after them."], "log10 of a ceiling on the calculated channels' forward rate per second at 200, 300 and 400 °C": {"ωB97M-V": [-1.3, 1.6, 3.7], "PBE0-D3(BJ)": [-1.9, 1.2, 3.3], "r²SCAN-D4": [-2.4, 0.8, 3.0], "ωB97M(2)": [-4.0, -0.6, 1.8]}, "notes_on_the_results": {"doubts": ["The fastest channel, MoH2Cp2 → MoCp2 + H2, needs a change of spin, so its real rate may be lower by many powers of ten.", "CCSD(T)'s barrier of MoH2Cp2 → MoCp2 + H2 isn't given, as its restricted orbitals can't hold opposed spins."]}}, "O2": {"fastest_at_400_°C": "O2 → 2 O", "log10 of a ceiling on the calculated channels' forward rate per second at 200, 300 and 400 °C": {"ωB97M-V": [-48.3, -38.7, -32.0], "PBE0-D3(BJ)": [-49.1, -39.4, -32.5], "r²SCAN-D4": [-51.4, -41.2, -34.1], "ωB97M(2)": [-47.9, -38.4, -31.7], "CCSD(T)": [-45.8, -36.6, -30.2]}}, "CH3OH": {"fastest_at_400_°C": "CH3OH → CH3 + OH", "log10 of a ceiling on the calculated channels' forward rate per second at 200, 300 and 400 °C": {"ωB97M-V": [-27.2, -20.1, -15.0], "PBE0-D3(BJ)": [-26.3, -19.3, -14.4], "r²SCAN-D4": [-24.5, -17.9, -13.2], "ωB97M(2)": [-27.5, -20.3, -15.2], "CCSD(T)": [-26.8, -19.7, -14.8]}}}}, "simulated_growth": {"about": "Simulated every 25 °C. Growth is the metal's atoms a nm² in the last cycle, and counts from 0.15. It's unlimited, as in chemical vapour deposition, if it's over 30 or if a dose of the precursor by itself still deposits over a quarter as much after 200 to 1,900 s of it, on the shared steps, which lack any traps or routes that this cycle's add. That deposit may then still be changing, by tenfold or more. What one reactant deposits otherwise is named at about that share, and etching is a net loss of the metal. Such rates assume an endless supply of gas. Self-limited growth needn't be saturated, since the cycle may clear the residues that stop a reactant by itself. A window is where growth is self-limited, the metal's share of the deposit is within 9 at.% of the film's, the precursor doesn't go on depositing with its residues, and no foreign solid is named. One is named only if it's favoured at the end of every dose (in unlimited growth, of the precursor's), among the elements and the incomplete set of compounds, nearly all binary, that were calculated. The face also has to hold over one atom a nm² of each of its foreign elements, even if only in whole ligands, so a solid may be favoured within a window too. Of several, the one that gains most for each of its atoms is named, though another may be more stable. Where the cycles swing, and no solid passes that test in all of them, one that passes it in over half of them is named. All four functionals put every checked deposition from a halide, a carbonyl or RuO4 too far uphill, by about half of its enthalpy's mean size, so a lack of growth, or etching, may be false even where they agree.", "doubt": "As the precursor lands, a ligand already lets go of much of its hold on the metal, so its binding includes that, and its first barriers aren't those of the whole molecule. Whether a search finds such a form is partly chance, and can make similar precursors' binding differ by over 2 eV. The precursor's carbon has no sink in the model's main runs, so any that stays shuts the face, and limits the growth by assumption. A lack of deposition by the precursor alone, or a window's upper end, is therefore no sign that it's stable. In the other limit, if its carbon can also become graphite with no barrier, which may be too easy, the precursor alone first goes on depositing at 75 °C in rev-vdW-DF2. Only bare C atoms and chains become graphite, so any other fragments can jam the face, and delay that by over 100 K. At 75 °C in rev-vdW-DF2, where no growth is given, Mo starts to deposit within 200 more cycles, though perhaps not as the pure film. A functional was run so long at one temperature at most, so growth may start late at others too. At 100 °C in rev-vdW-DF2; 100 to 125 °C in r²SCAN+rVV10; 100 °C in optB88-vdW the cycles don't settle, but swing, and their mean is given. Such swings need the model's uniform layer, and may not be real. Near or below the simulated amounts of O*, DFT's layers rebuild the face or react, so their saturation is unsure, and a real face may go on reacting. Whether rev-vdW-DF2 has a window rests on which adsorbates are assumed to crowd each other.", "rev-vdW-DF2": {"outcomes": {"50 to 75 °C": "no growth of Mo, with solid MoO2 favoured", "100 °C": "self-limited growth, with solid Mo2C favoured", "125 to 650 °C": "self-limited growth"}, "°C": [100, 150, 200, 250, 300, 350, 400], "Mo in a cycle": [1.2, 1.8, 0.87, 0.22, 0.2, 0.18, 0.18], "Mo from the precursor alone, with no sink for its carbon": [0, 0, 0, 0, 0, 0, 0], "Mo from the precursor alone, if its residues can form solids, and its carbon graphite, with no barrier": [0.98, 12, 17, 18, 100, 930, 130000], "where_the_layer_swings_from_cycle_to_cycle_so_that_the_last_ones'_mean_is_given": "100 °C", "C left in broken ligands by its first dose": [17, 16, 16, 16, 15, 15, 15], "at_75_°C_where_the_cycles_give_no_growth": {"left_on_each_nm2": {"O*": 16, "H*": 8.2, "CHCHC*": 2.6, "CHCHO*": 2.3}, "Mo in a cycle, as the mean of the last 20 of 200 more": 0.17}}, "r²SCAN+rVV10": {"outcomes": {"50 to 75 °C": "no growth of Mo, with solid MoO2 favoured", "100 °C": "self-limited growth, with solid MoO2 favoured", "125 °C": "self-limited growth, with solid Mo2C favoured", "150 to 250 °C": "self-limited growth, with solid MoO2 favoured", "275 to 300 °C": "no growth of Mo, with solid MoO2 favoured", "325 to 500 °C": "no growth of Mo", "525 to 650 °C": "self-limited growth"}, "°C": [100, 150, 200, 250, 300, 350, 400], "Mo in a cycle": [0.59, 2.1, 1.0, 0.23, 0.13, 0.11, 0.1], "Mo from the precursor alone, with no sink for its carbon": [0, 0, 0, 0, 0, 0, 0], "Mo from the precursor alone, if its residues can form solids, and its carbon graphite, with no barrier": [0.37, 4.4, 26, 17, 61, 510, 130000], "where_the_layer_swings_from_cycle_to_cycle_so_that_the_last_ones'_mean_is_given": "100 to 125 °C", "C left in broken ligands by its first dose": [17, 17, 16, 16, 16, 15, 15], "at_75_°C_where_the_cycles_give_no_growth": {"left_on_each_nm2": {"O*": 16, "H*": 9.4, "CHCHO*": 2.1, "CHCHC*": 2.0}}}, "optB88-vdW": {"outcomes": {"50 to 100 °C": "no growth of Mo, with solid MoO2 favoured", "125 to 200 °C": "self-limited growth, with solid MoO2 favoured", "225 °C": "self-limited growth", "250 to 300 °C": "self-limited growth, with solid MoO2 favoured", "325 to 650 °C": "self-limited growth"}, "°C": [100, 150, 200, 250, 300, 350, 400], "Mo in a cycle": [0.037, 1.8, 1.2, 0.33, 0.26, 0.23, 0.21], "Mo from the precursor alone, with no sink for its carbon": [0, 0, 0, 0, 0, 0, 0], "Mo from the precursor alone, if its residues can form solids, and its carbon graphite, with no barrier": [0.056, 0, 16, 14, 26, 180, 1400], "where_the_layer_swings_from_cycle_to_cycle_so_that_the_last_ones'_mean_is_given": "100 °C", "C left in broken ligands by its first dose": [17, 16, 16, 16, 16, 15, 15], "at_100_°C_where_the_cycles_give_no_growth": {"left_on_each_nm2": {"O*": 16, "H*": 3.3, "CHCHC*": 2.8, "CHCHO*": 2.0}}}, "RPBE": {"outcomes": {"50 to 75 °C": "no growth of Mo, with solid Mo4O11 favoured", "100 °C": "self-limited growth, with solid MoO2 favoured", "125 to 650 °C": "self-limited growth"}, "°C": [100, 150, 200, 250, 300, 350, 400], "Mo in a cycle": [0.24, 1.4, 1.2, 0.88, 0.93, 0.93, 0.88], "Mo from the precursor alone, with no sink for its carbon": [0, 0, 0, 0, 0, 0, 0], "Mo from the precursor alone, if its residues can form solids, and its carbon graphite, with no barrier": [0.16, 6.5, 11, 120, 1600, 17000, 130000], "still_changing_in_the_last_cycle": "100 °C", "earlier_cycles_that_did_grow_where_the_last_doesn't,_if_ten_or_more": {"75 °C": 22}, "C left in broken ligands by its first dose": [14, 14, 13, 13, 13, 12, 12], "at_75_°C_where_the_cycles_give_no_growth": {"left_on_each_nm2": {"O*": 14, "MoO(Cp)*": 1.9, "CCHCHCC*": 0.73, "H*": 0.71}, "most_limiting_step": "None was confirmed. Making CCHCHCC* → CHCC* + CHC* ten times faster both ways raises the growth a few cycles later from 0.0014 to 0.067, the most of 47 tried that pile up no residue, but that gain fades. Over the last 20 of 200 more cycles the mean growth is 2.7e-06 with that haste, and 2.2e-05 without. No other step was followed so long."}}, "rev-vdW-DF2, if every adsorbate crowds every other": {"50 to 275 °C": "no growth of Mo, with solid C favoured", "300 to 650 °C": "no growth of Mo, with solid MoO2 favoured"}}, "one_simulated_cycle": {"about": "Cycle 3 of rev-vdW-DF2's simulation at 275 °C, on each nm². Only the largest amounts are given.", "doses": [{"dose": "MoH2Cp2", "gases_given_off_less_taken_up": {"H2(g)": 0.97, "MoH2Cp2(g)": -0.2, "CH2CHCCH(g)": 0.028}, "left_after_its_purge": {"O*": 14, "C2*": 6.2, "C*": 1.2, "CCHCHCC*": 0.19}}, {"dose": "O2", "gases_given_off_less_taken_up": {"O2(g)": -15, "CO2(g)": 14, "H2(g)": 0.19, "CO(g)": 0.042}, "left_after_its_purge": {"O*": 16}}, {"dose": "CH3OH", "gases_given_off_less_taken_up": {"H2(g)": 3100, "CH3OH(g)": -1600, "CO(g)": 1500, "CO2(g)": 14}, "left_after_its_purge": {"O*": 14, "C2*": 5.8, "C*": 1.1}}]}, "simulated_window_up_to_400_°C": {"rev-vdW-DF2": "125 to 400 °C", "r²SCAN+rVV10": "none", "optB88-vdW": "225 and 325 to 400 °C", "RPBE": "125 to 400 °C", "agreement": "The functionals disagree on whether there is one.", "rev-vdW-DF2, if every adsorbate crowds every other": "none", "what the precursor's own deposition leaves of each window if its carbon can also become graphite with no barrier": {"rev-vdW-DF2": "125 °C", "optB88-vdW": "none", "RPBE": "none"}, "caveat": "Within rev-vdW-DF2's window, a long dose of the precursor by itself favours solid C. It might go on decomposing on that solid, which the model can't show, so a real window may end far lower.", "solids_within_a_cycle": "At 275 °C rev-vdW-DF2 favours solid C after MoH2Cp2, by 1.05 eV an atom; and MoO2 after O2, by 1.62 eV an atom; and MoC after CH3OH, by 0.34 eV an atom. The model keeps such atoms on top, for another dose to remove, so a real film may be less pure, or that solid.", "self-limited growth, without the window's other conditions": {"rev-vdW-DF2": "100 to 400 °C", "r²SCAN+rVV10": "100 to 250 °C", "optB88-vdW": "125 to 400 °C", "RPBE": "100 to 400 °C"}}}